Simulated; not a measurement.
{"formula": "EuNpO4", "space_group": "R-3m", "property": "electric field gradients and quadrupole couplings", "method": {"name": "r²SCAN+U (U = 1 eV on Np)", "program": "dft", "known_error": "In our tests on 74 crystals, none a known magnet or with a U, 83 quadrupole couplings lay typically 10% from the measured ones, but small ones can be far off, and in four salts with nearly degenerate d orbitals Fe's Mössbauer splittings were mostly 1.6 to 3 times too large."}, "notes": ["The gradients are for atoms at rest. Vzz is the tensor's principal value of largest size. A coupling is the size of eQVzz/h, for the isotope's tabulated quadrupole moment Q (Stone, IAEA, INDC(NDS)-0833, 2021). A site's number counts its element's sites in the structure's order.", "Spin–orbit coupling is left out, which can move the gradients at and beside Eu and Np. In our tests it moved some heavy elements' by next to nothing, and Bi's in Bi₂Se₃ by over half.", "The gradients are those of the magnetic state, whose order, uneven filling of the orbitals or slight distortion can give a site a gradient or an asymmetry that the structure's symmetry forbids. Where it makes a site's atoms differ, the largest is given. An NQR line leaves out the hyperfine field of that order, which would split it.", "The remaining notes are on the crystal's structure and ground state.", "r²SCAN can make the volume of a compound of divalent Eu 5% too small. It also binds trivalent Eu too weakly, by about 0.6 eV for each Eu atom beyond its usual error, in our test against measurement.", "The ground state's moments on neptunium are the spins alone, without the orbital moments that spin–orbit coupling brings. The real moments on neptunium, and their order, may be quite different, or they may vanish.", "r²SCAN+U can choose the wrong magnetic order, or give one to a crystal that really has none."], "caution": "The crystal's structure or ground state is in some doubt; see the notes after the results.", "structure": {"cell": {"a": 3.9, "c": 17.916}, "sites": [["Eu", "3a", 0, 0, 0], ["Np", "3b", 0, 0, 0.5], ["O", "6c", 0, 0, 0.1328], ["O", "6c", 0, 0, 0.3831]], "relaxed_in": "r²SCAN+U (U = 1 eV on Np)", "starting_structure": "a calculated one, made by putting other elements into a structure from the Materials Project or the Crystallography Open Database and relaxing it with the learned potential PET-OMat"}, "values": {"sites": {"Eu": {"Vzz_1e21_V_per_m2": null}, "Np": {"Vzz_1e21_V_per_m2": null}, "O1": {"Vzz_1e21_V_per_m2": -1.01, "asymmetry": 0.42, "Vzz_axis": "at 72° to its shortest bond (to Np)", "isotope": "17O", "quadrupole_coupling_size_MHz": 0.624, "highest_NQR_line_MHz": 0.181}, "O2": {"Vzz_1e21_V_per_m2": 1.59, "asymmetry": 0.41, "Vzz_axis": "along c (towards a neighbouring Np)", "isotope": "17O", "quadrupole_coupling_size_MHz": 0.987, "highest_NQR_line_MHz": 0.287}}}, "ground_state": {"method": "r²SCAN+U", "program": "dft", "energy_above_hull_meV_per_atom": 0, "magnetic_order": "ferromagnetic"}, "notes_on_the_results": {"notes": ["In 10²¹ V/m², Vzz comes out as −2.78 (asymmetry 0.39) at Eu. That isn't given as a value, since the f shell isn't half full, and this calculation can't be relied on for which of its orbitals are filled.", "In 10²¹ V/m², Vzz comes out as −7.88 (asymmetry 0.41) at Np. That isn't given as a value, since the f shell may be partly filled, and this calculation can't be relied on for which of its orbitals are filled.", "By Löwdin's projections, O1's p orbital along the axis of Vzz holds 1.62 electrons, and the two across it 1.59 each on average; O2's p orbital along the axis of Vzz holds 1.54 electrons, and the two across it 1.63 each on average. These counts move charge from anions to cations, so they compare only between sites with like neighbours, and to about 0.03 electron. In our tests an imbalance of under 0.2 electron followed the gradient poorly.", "The remaining notes are on the crystal's structure and ground state.", "Its Eu has a moment of about 6 μB, which marks it as trivalent, or nearly so. The real trivalent ion has no moment in its ground state, since its orbital moment, which is left out here, cancels its spin. r²SCAN+U also puts its one empty majority-spin 4f level at or just above the Fermi level, which closes any real gap or makes it far too narrow.", "The gap depends on the magnetic order: on the k-points of the final runs in r²SCAN+U, an order with opposed spins at +4.3 meV per Eu or Np atom has a gap of about 0.3 eV, where the given order has none.", "An order of the f orbitals strains the crystal by up to 1.4% and shifts atoms by up to 0.02 Å, which is averaged out in the structure that is given.", "The electrons with a U may settle in several states, and this is the lowest that a search found in this cell. An order of f orbitals can distort a crystal far more here than it really does.", "r²SCAN puts europium's filled 4f states too high, which often closes a gap, and then makes its magnetic order unreliable. In that functional the crystal's electrons nearly fill whole bands, so the real one may well be a semiconductor.", "Spin–orbit coupling takes the ground state's density of states at the Fermi level from 0.21 to 0.26 per eV per atom."]}, "run_times": {"this_property": ["r²SCAN+U single point with electric field gradients, 2 runs (6 atoms, spin-polarised): 96 s (2,601 k-points) and 2.6 min (5,324 k-points) on 16 vCPUs (AMD EPYC).", "r²SCAN+U single point (6 atoms, 1,280 k-points, spin-polarised): 53 s on 16 vCPUs (AMD EPYC).", "Together these used 81 vCPU-minutes."]}}